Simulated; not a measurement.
{"formula": "Ta7Ru6B8", "space_group": "P6/m", "property": "barrier to an atom's migration", "of": {"atom": "B", "mechanism": "vacancy", "path": "the easiest that leads in all three directions"}, "method": {"name": "r²SCAN in a supercell, on paths from nudged elastic bands in the learned potential PET-MAD", "program": "The DFT code, with UPET 0.3.1 and ASE 3.30 for the paths", "known_error": ""}, "notes": ["The barrier is the least energy, above the lowest form of one isolated vacancy, at which the hops that were found join into one network in three directions. The energy to make the vacancy, its binding to other defects, and zero-point motion are left out.", "The supercell has 63 atoms and repeats every 9.3 Å, with the crystal's lattice held. The vacancy is neutral, since the crystal is a metal.", "The potential's own figures come from structures that the learned potential PET-MAD relaxed and DFT didn't. The potential was trained on r²SCAN.", "An element's sites are numbered in the order in which the structure lists them.", "The search follows a limited number of forms and hops, and can miss a lower path.", "Fixed settings of the search for hops, unless a run says otherwise: BFGS relaxes the defect's forms to 0.015 eV/Å or for 150 steps, whichever comes first. Each hop is first relaxed halfway along, in up to 5 of the roomiest ways past the atoms in between. Only hops that may bear on a barrier, and a few more, get a band, by one of those ways. Another way gets one only if its middle lies below that band's top, so a lower way can be missed. A band starts with 5 to 9 images between its ends, and has springs of 1 eV/Å² and the improved tangent. FIRE moves it to 0.3 eV/Å or for 25 steps, and then, with its top image climbing and looser limits for the others, to 0.04 eV/Å or for 80 steps. A band that passes a resting place is split there. A top image that hasn't settled is then moved on its own, by BFGS. A hop is given up if its ends relax to other places, if over 0.12 eV/Å is left on its top image, or if an atom jumps over 2.2 Å between images. In a larger cell BFGS relaxes each form and saddle to 0.01 eV/Å or for 110 steps, with a saddle kept from moving along its unstable mode, or along its band if none is found. It counts as lost there if its fastest atom's distance to one of its 4 nearest neighbours changes by over 0.3 Å. Any band still running 120 minutes into the search is stopped, and so is any relaxation at 180 minutes.", "Fixed settings of the denser bands in PET-MAD: up to 12 hops that still have no saddle, and may decide the easiest path or the barrier that was asked for, get such bands from two starts, and keep the lower. Those have 7 to 35 images between their ends, whatever number the run has set, and springs of 5 eV/Å². FIRE moves them whole for up to 250 steps, and only then do their top images climb, by BFGS. They are given up 220 minutes into the search, and in this potential the search's other two limits on time are 180 minutes longer than usual.", "Fixed settings of DFT's correction of a hop: it takes up to 10 quasi-Newton steps, which start from the potential's force constants and move no atom over 0.2 Å. They end once the next is predicted to change the energy by under 0.02 eV, or 0.06 after the last that is allowed, and that change is added. A saddle whose first forces reach 0.15 eV/Å (rms) is also tested by a step off it, if any step is left.", "The values leave out spin–orbit coupling."], "caution": "Some of these results are doubtful; see the notes after them.", "values": {"barrier_in_all_three_directions_by_its_own_sites_alone_eV": 4.44, "hops_calculated_in_DFT": [{"between": "B1 and B1", "length_Å": 3.1, "direction": "along c", "saddle_above_the_lowest_form_eV": 4.44}], "energy_above_the_lowest_form_eV": {"B2": 0.0, "B1": 0.14}, "neighbours_of_the_moving_atom": {"at_the_limiting_saddle": "3 Ru at 1.80 to 2.09 Å and 2 Ta at 2.58 Å", "nearest_other_atom_there": "B at 3.27 Å", "nearest_Ru_there_had_they_not_moved": "1.40 to 2.10 Å", "nearest_Ru_when_it_is_on_its_lattice_site": "6 at 2.23 Å"}, "by_the_learned_potential_alone": {"barrier_in_all_three_directions_by_its_own_sites_alone_without_size_correction_eV": 4.06, "energies_along_the_limiting_hop_without_size_correction_eV": [0.0, 0.91, 3.29, 4.06, 3.28, 0.94, 0.0], "limiting_hop_bows_by_Å": 0.6}}, "structure": {"cell": {"a": 9.525, "c": 3.103}, "sites": [["Ta", "1a", 0, 0, 0], ["Ta", "6j", 0.0866, 0.3626, 0], ["Ru", "6k", 0.1535, 0.6397, 0.5], ["B", "2c", "1/3", "2/3", 0], ["B", "6k", 0.0653, 0.8464, 0.5]], "relaxed_in": "r²SCAN", "starting_structure": "a calculated one from the Materials Project"}, "ground_state": {"method": "r²SCAN", "program": "dft", "energy_above_hull_meV_per_atom": 0, "magnetic_order": "none"}, "notes_on_the_results": {"notes": ["Only hops between B's own sites were tried, and the limiting one is 3.10 Å long, while Ta has like sites 2.36 Å from them. A path by way of those is probably lower, so this needn't be B's real barrier. In three zinc-blende alloys, an ion's barrier by such long hops was 1.7 to 2.3 times that by short ones, at a composition where it had most of the sites.", "As the potential relaxes it in this supercell, without DFT, the vacancy is lowest at B1. It is 0.15 eV higher at B2.", "The potential's figures are counted from its own lowest form, which it puts 0.15 eV below the one that is lowest in r²SCAN.", "The search found no way from B2 onto the endless path that is as low as the path itself, whose forms lie about 0.1 eV or more above that one. That difference is part of the barrier, which therefore suits vacancies that have had time to settle among their forms. One that is already on the path moves more easily. The path also needs 1 other kind of hop, with a lower saddle, which this calculation left to the potential.", "The barrier isn't corrected for the strain between the defect and its periodic copies, which is often worth 0.1 eV. The potential's correction, from a cell of 189 atoms (13.3 Å), wasn't applied, since the potential misses r²SCAN's energy for a form or saddle here by over 0.2 eV. With the larger cell's energies, the potential's own barrier would go from 4.06 to 3.91 eV. No elastic band was run there, and its forms and saddles were only relaxed again, so one of them may have turned into another.", "On the potential's vacancy and saddle, r²SCAN found forces of 0.20 eV/Å (rms). Relaxing them in r²SCAN moved atoms by up to 0.05 Å. That took 1 step for the vacancy and 1 step for the saddle.", "Of 10 candidate hops, the potential has a finished band for 8. The search dropped 2 of the 10 beforehand, for lying over about 5 eV halfway or for sliding to another resting place. With no correction for the cell's size, it has the limiting hop's top at 4.06 eV. The lowest hops that this calculation left to the potential are one from B2 to B2, of 1.85 Å along ⟨1 −2 0⟩, with its top at 1.87 eV; one from B1 to B1, of 5.50 Å along ⟨1 −1 0⟩, at 2.76 eV; one from B2 to B2, of 3.10 Å along c, at 4.74 eV.", "The easiest path, which crosses the crystal in the ab plane, takes 3.38 eV, by a calculation that rests partly on structures which only the potential relaxed. The 3.38 eV is by B's own sites alone, and a path by way of Ta's is probably lower.", "The potential's own barrier is rough, as any over 3 eV is, since a potential learns few cells that are so squeezed.", "In the supercell the potential has 2.76 eV for the saddle that limits its own easiest path, and on the same structures, with no atom moved, a second potential, PET-OMat, has 3.38 eV."]}, "run_times": {"this_property": ["The learned potential PET-MAD, relaxations and nudged elastic bands for a vacancy's hops, then single points of the smaller cell in PET-OMat (62 atoms, at least 8 paths, minima and saddles relaxed again with 188 atoms): 23 min on 16 vCPUs (AMD EPYC).", "The learned potential PET-MAD, finite-difference Hessian to precondition DFT's steps, 3 runs (62 atoms): 59 to 62 s each on 4 vCPUs (AMD EPYC), summing to 3.0 min.", "r²SCAN single point, 7 runs (62 atoms, 5×5×5 k-mesh): 33 s to 2.6 min each on 16 vCPUs (AMD EPYC), summing to 9.6 min.", "Together these used 8.8 vCPU-hours."]}}